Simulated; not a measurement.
{"formula": "RbHgFe2Cl8", "space_group": "C2/m", "property": "band gap", "method": {"name": "HSE06, without phonons or spin–orbit coupling, but for the values that name the coupling", "program": "dft", "known_error": "In our tests on 44 magnetic insulators of 3d metals, HSE06 missed the measured gap, mostly an edge of absorption, by 0.7 eV on average, and was usually too wide."}, "notes": ["The least direct gap is taken within one spin.", "HSE06's band edges were sought on its k-mesh, at points where the ground state's bands lie at or near their edges, and where its own levels pointed to a narrower gap. So a place that symmetry doesn't fix is usually taken from those bands, and is only rough.", "HSE06 can hold up moments and open a false gap in a compound that is really a metal, as many with one d electron or a mixed valence are.", "That is with the moments along c, and is only an estimate, since a magnet's band edges may be other states in the two methods.", "Coordinates of k are in the reciprocal axes of the conventional cell.", "The remaining notes are on the crystal's structure and ground state.", "r²SCAN+U+rVV10 can choose the wrong magnetic order, or give one to a crystal that really has none."], "caution": "The crystal's structure or ground state is in some doubt; see the notes after the results.", "structure": {"cell": {"a": 12.677, "b": 6.967, "c": 8.008, "beta": 108.81}, "sites": [["Rb", "2a", 0, 0, 0], ["Hg", "2d", 0, 0.5, 0.5], ["Fe", "4i", 0.2128, 0, 0.6881], ["Cl", "4i", 0.1623, 0, 0.3994], ["Cl", "4i", 0.3964, 0, 0.7953], ["Cl", "8j", 0.1388, 0.2532, 0.7766]], "relaxed_in": "r²SCAN+U+rVV10 (U = 2.5 eV on Fe)", "starting_structure": "a calculated one from the Alexandria database"}, "values": {"band_gap_eV": 0.89, "gap_type": "between opposite spins", "valence_top_at": "near k = (0.08, 0.58, −0.44)", "conduction_bottom_at": "Γ", "least_direct_gap_eV": 1.39, "least_direct_gap_at": "near k = (1.04, 0.39, −0.45)", "band_gap_with_spin_orbit_eV": 0.89, "sizes_of_the_largest_moments_within_atomic_spheres_μB": {"Fe": 3.89, "Hg": 0.33, "Cl": 0.15}}, "ground_state": {"method": "r²SCAN+U+rVV10", "program": "dft", "energy_above_hull_meV_per_atom": 114, "band_gap_eV": 0.33, "band_gap_with_spin_orbit_eV": 0.33, "magnetic_order": "ferromagnetic", "kind_of_order_is_decided_in_this_method": false}, "notes_on_the_results": {"notes": ["The valence top is in the minority spin, and the conduction bottom in the other.", "Spin–orbit coupling doesn't change the gap in r²SCAN+U+rVV10 on this structure, and so is taken not to change HSE06's.", "The remaining notes are on the crystal's structure and ground state.", "The crystal's relaxation moved far from the starting structure.", "The magnetic order is undecided, since the lowest states are too close to rank with confidence.", "The gap depends on the order: in r²SCAN+U+rVV10 and on the same k-points, another state, with opposed spins and no net moment, has a gap that is 0.18 eV wider."]}, "run_times": {"this_property": ["HSE06 single point with band energies, 2 runs (12 atoms, 3×3×3 k-mesh, bands at 8 k-points, spin-polarised): 39 to 53 s each on 16 vCPUs (Intel Xeon).", "PBEsol+U single point, 2 runs (12 atoms, 12 k-points, spin-polarised): 10 to 13 s each on 4 vCPUs (Intel Xeon).", "PBEsol+U search for the lowest filling of the orbitals (12 atoms, 12 k-points, spin-polarised, light settings): 11 s on 4 vCPUs (Intel Xeon).", "Together these used 27 vCPU-minutes."]}}